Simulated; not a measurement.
{"formula": "CaB12H12", "space_group": "C2/c", "property": "band gap", "method": {"name": "HSE06, without phonons or spin–orbit coupling, but for the values that name the coupling", "program": "dft"}, "notes": ["HSE06's band edges were sought on its k-mesh, at points where the ground state's bands lie at or near their edges, and where its own levels pointed to a narrower gap. So a place that symmetry doesn't fix is usually taken from those bands, and is only rough.", "Coordinates of k are in the reciprocal axes of the conventional cell."], "values": {"band_gap_eV": 6.38, "gap_type": "indirect, but nearly direct", "valence_top_at": "near k = (0.17, 0, 0.06)", "conduction_bottom_at": "Γ", "least_direct_gap_eV": 6.39, "least_direct_gap_at": "Γ", "band_gap_with_spin_orbit_eV": 6.38}, "structure": {"cell": {"a": 6.922, "b": 12.485, "c": 10.693, "beta": 89.4}, "sites": [["Ca", "4e", 0, 0.1703, 0.25], ["B", "8f", 0.0371, 0.163, 0.5934], ["B", "8f", 0.083, 0.0486, 0.6868], ["B", "8f", 0.0837, 0.2783, 0.6863], ["B", "8f", 0.1586, 0.0917, 0.8378], ["B", "8f", 0.1558, 0.2336, 0.8361], ["B", "8f", 0.2307, 0.1629, 0.7005], ["H", "8f", 0.0679, 0.1628, 0.4833], ["H", "8f", 0.148, 0.0309, 0.1388], ["H", "8f", 0.1448, 0.3599, 0.6427], ["H", "8f", 0.1055, 0.3378, 0.3375], ["H", "8f", 0.2347, 0.2155, 0.1012], ["H", "8f", 0.2297, 0.4575, 0.1013]], "relaxed_in": "r²SCAN", "starting_structure": "a measured one from the Crystallography Open Database"}, "ground_state": {"method": "r²SCAN", "program": "dft", "energy_above_hull_meV_per_atom": 0, "band_gap_eV": 5.53, "magnetic_order": "none"}, "notes_on_the_results": {"notes": ["At their nearest, the two edges' k-points lie 0.16 Å⁻¹ apart.", "Spin–orbit coupling doesn't change the gap in r²SCAN on this structure, and so is taken not to change HSE06's."], "on_the_method": {"known_error": "In our tests on 19 crystals other than halides to which it gave over 6 eV, HSE06 missed the measured gap, mostly an edge of absorption, by 0.65 eV on average, and was usually too narrow."}}, "run_times": {"this_property": ["HSE06 single point with band energies (50 atoms, 18 k-points, bands at 5 k-points): 33 s on 16 vCPUs (AMD EPYC).", "r²SCAN+SOC single point with band energies (50 atoms, 24 k-points, with a search for the band edges over many further k-points): 24 s on 16 vCPUs (AMD EPYC).", "Together these used 15 vCPU-minutes.", "Of these, the runs added for a study of the band edges with spin–orbit coupling (methods run: r²SCAN+SOC) used 6.4 vCPU-minutes.", "A calculation may also rest on runs that weren't added for it."]}}